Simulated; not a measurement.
{"formula": "TiAgAl2", "space_group": "P4/mmm", "property": "Bader charges", "method": {"name": "r²SCAN, with Bader's analysis of the density", "program": "our DFT code", "known_error": "In our tests on over 100 crystals, our DFT code's and VASP's mean charges of an element differed by 0.01 e in the median, and by about 0.3 e at most, in perchlorates, where our DFT code's match a calculation with all the electrons."}, "notes": ["A Bader charge is not an oxidation state: in a salt it's usually smaller, and in an alloy it also counts how the atoms share the space.", "Our own script averages the atoms' charges, and gives any maximum of the density on a bond between two like atoms of a non-metal or metalloid to those atoms.", "Electrons between the atoms, as in an electride, count as an atom's unless the density has a maximum there."], "structure": {"cell": {"a": 2.879, "c": 7.771}, "sites": [["Ti", "1a", 0, 0, 0], ["Ag", "1b", 0, 0, 0.5], ["Al", "2h", 0.5, 0.5, 0.2483]], "relaxed_in": "r²SCAN", "starting_structure": "a calculated one from the Alexandria database"}, "values": {"mean_charges_e": {"Ti": 0.78, "Ag": -0.85, "Al": 0.03}, "mean_basin_volumes_Å3": {"Ti": 12.8, "Ag": 20.3, "Al": 15.6}}, "ground_state": {"method": "r²SCAN", "program": "our DFT code", "energy_above_hull_meV_per_atom": 89, "magnetic_order": "none"}, "run_times": {"this_property": ["Our DFT code, r²SCAN single point with Bader charges (4 atoms, 3,072 k-points): 21 s on 4 vCPUs (Intel Xeon)."]}}